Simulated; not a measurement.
{"formula": "La6TaO12", "space_group": "R-3", "property": "magnetic ground state among collinear orders", "method": {"name": "r²SCAN", "program": "dft", "known_error": "On oxides and halides that come out as metals without a U in our tests, it told rightly whether a magnet has a net moment or is an antiferromagnet in 25 of 44, and gave moments to 32 of 38 that have no magnetic order."}, "notes": ["The moments are spins alone, and a site's is that within a sphere whose radius is about 0.4 of its atom's shortest bond.", "A label such as O1 counts that element's sites, in the structure's order.", "The values with spin–orbit coupling rest on a further run, with no atom moved and the spins started along c. All the others leave it out.", "Without a U, r²SCAN can turn an insulating oxide or halide with moments into a metal.", "r²SCAN can give a metal moments that are too large, or that the real one lacks, and can choose the wrong order."], "caution": "Some of these results are doubtful; see the notes after them.", "values": {"magnetic_order": "ferromagnetic", "kind_of_order_is_decided_in_this_method": true, "net_moment_μB_per_formula_unit": 1.0, "magnetisation_T": 0.038, "site_moments_μB": {"O1": 0.15}, "spin_polarisation_at_fermi_level_percent": -99, "whole_band_gap_of_the_insulating_spin_eV": 4.59, "with_spin_orbit": {"sizes_of_spin_moments_μB": {"O": {"from": 0.01, "to": 0.15}}, "net_spin_moment_μB_per_formula_unit": 0.98}, "without_it_on_the_same_k_points": {"sizes_of_spin_moments_μB": {"O": {"from": 0.02, "to": 0.15}}, "net_spin_moment_μB_per_formula_unit": 1.0}, "list_of_orders": [{"order": "parallel spins", "energy_meV_per_magnetic_atom": 0}, {"order": "no moments", "energy_meV_per_magnetic_atom": 11.1}]}, "structure": {"cell": {"a": 10.331, "c": 9.914}, "sites": [["La", "18f", 0.0526, 0.2601, 0.6536], ["Ta", "3a", 0, 0, 0], ["O", "18f", 0.039, 0.2275, 0.404], ["O", "18f", 0.0408, 0.1833, 0.8934]], "relaxed_in": "r²SCAN", "starting_structure": "a calculated one from the Alexandria database"}, "ground_state": {"method": "r²SCAN", "program": "dft", "energy_above_hull_meV_per_atom": 50}, "notes_on_the_results": {"notes": ["By their coarse meshes of k-points, the list's energies can be several meV off.", "The polarisation is averaged over about 0.1 eV, and is negative since it favours the minority spin.", "This is the lowest state found from seven collinear starts. The list's distances and energies, per magnetic atom, are from rougher runs with fewer k-points, on the structure relaxed from parallel spins. With the two compared states relaxed and with the full k-points, the best other state lies 10.5 meV per magnetic atom higher. The atoms that count as magnetic here are half of the O.", "The ground state's Fermi level lies less than 0.1 eV below a gap of about 4.3 eV, with 1 hole between them for every 19 atoms. It is a half-metal, with its gap in the majority spin."]}}